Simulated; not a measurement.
{"formula": "Sn(NH2)2F2", "space_group": "C2/m", "property": "band gap under pressure", "method": {"name": "r²SCAN+rVV10, from cells of slightly less and more volume with the shape and atoms relaxed, at 0 K", "program": "dft", "known_error": "In our tests of r²SCAN on nine mostly stiff crystals without moments, the gap's dE/d ln V was on average 1.0 eV from the measured one and its dE/dP 7 meV per GPa, though a soft crystal's error per GPa can be many times that."}, "notes": ["Its molecules, chains or layers are only weakly bound to one another, so the modulus, and any slope per GPa, is rough.", "The slopes leave out spin–orbit coupling, which can change them.", "The remaining notes are on the crystal's structure and ground state.", "The gap in r²SCAN+rVV10 is typically 20 to 30% too narrow, by our tests."], "structure": {"cell": {"a": 10.676, "b": 3.265, "c": 4.974, "beta": 107.35}, "sites": [["Sn", "2a", 0, 0, 0], ["N", "4i", 0.3891, 0, 0.7629], ["H", "4i", 0.294, 0, 0.7696], ["H", "4i", 0.3872, 0, 0.5567], ["F", "4i", 0.1195, 0, 0.7548]], "relaxed_in": "r²SCAN+rVV10", "starting_structure": "a measured one, of the deuterated compound, from the Crystallography Open Database"}, "values": {"gap_slope_with_pressure_meV_per_GPa": 28.5, "gap_slope_with_log_volume_eV": -1.03, "least_direct_gap_slope_with_log_volume_eV": -1.84, "hydrostatic_bulk_modulus_GPa": 36.1}, "ground_state": {"method": "r²SCAN+rVV10", "program": "dft", "energy_above_hull_meV_per_atom": 0, "band_gap_eV": 3.75, "band_gap_with_spin_orbit_eV": 3.75, "magnetic_order": "none"}, "notes_on_the_results": {"notes": ["With 2% less and more volume (steps of 0.02 in ln V), and the shape and atoms relaxed, the pressure changes by +0.77 and −0.67 GPa, which is a bulk modulus of 36.1 GPa. Each 1% of volume changes a by 0.20%, b by 0.13% and c by 0.43%, and the angles too.", "The r²SCAN+rVV10 gap changes by +22 meV when squeezed and by −19 meV when stretched, so dE/d ln V is −1.03 eV and dE/dP is 28.5 meV per GPa.", "The least direct gap changes by +40 meV when squeezed and by −33 meV when stretched, so its dE/d ln V is −1.84 eV and its dE/dP is 50.9 meV per GPa."]}, "run_times": {"this_property": ["r²SCAN+rVV10 relaxation in a fixed cell, 9 runs (9 atoms, 450 k-points): from 6 s (1 step) to 14 s (5 steps) on 16 vCPUs (AMD EPYC), summing to 82 s.", "r²SCAN+rVV10 single point with band energies, 3 runs (9 atoms, 120 k-points, bands at 101 k-points): 9 to 11 s each on 4 vCPUs (AMD EPYC), summing to 31 s.", "Together these used 24 vCPU-minutes."]}}